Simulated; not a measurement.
{"formula": "CdSO4·H2O", "space_group": "P2_1/c", "property": "point defect", "of": {"defect": "interstitial Cd"}, "method": {"name": "HSE06 supercell at one k-point, with the atoms held where r²SCAN left them after a search in PBEsol, and corrected for its size", "program": "VASP 6.6.1, with our DFT code for the band gap and the permittivities, and pydefect 0.10.1 for the correction"}, "notes": ["Charges from +2 to −2 were calculated, in a supercell of 108 atoms whose images lie 10.6 Å apart. There, at one mean-value k-point, away from Γ, VASP relaxed eleven defect structures with PBEsol, and then, with r²SCAN, the best at each charge that the defect held. A relaxation stops, often at its first step in the second functional, once it is predicted to gain under 4 meV more in the first or 8 meV in the second, and that gain is counted. One that runs out of steps may have up to 50 meV left. The size correction (after Kumagai and Oba) uses a static permittivity of 6.5 to 7.8 by axis.", "Each charge's spin was chosen at a k-point that splits degenerate levels, and in PBEsol unless another came close there, so a higher one may be the true one. Only its likeliest places were calculated, so a lower one may have been missed. Only the nearest neighbours are listed, so longer bonds may be left out.", "The remaining notes are on the crystal's structure and ground state.", "The gap in r²SCAN is typically 20 to 30% too narrow, by our tests."], "caution": "Some of these results are doubtful; see the notes after them.", "values": {"host_band_gap_eV": 5.62, "stable_charges": [2, 0, -1, -2], "transition_levels": [{"charges": "+2/0", "above_valence_band_eV": 4.14, "below_conduction_band_eV": 1.48}, {"charges": "0/-1", "above_valence_band_eV": 4.72, "below_conduction_band_eV": 0.91}, {"charges": "-1/-2", "above_valence_band_eV": 4.93, "below_conduction_band_eV": 0.69}]}, "structure": {"cell": {"a": 7.646, "b": 7.438, "c": 8.168, "beta": 122.5}, "sites": [["Cd", "4e", 0.2162, 0.2389, 0.4547], ["H", "4e", 0.2071, 0.5199, 0.6908], ["H", "4e", 0.4267, 0.0696, 0.3003], ["S", "4e", 0.2562, 0.6185, 0.2425], ["O", "4e", 0.1135, 0.7356, 0.6148], ["O", "4e", 0.1328, -0.0001, 0.7885], ["O", "4e", 0.2771, 0.098, 0.235], ["O", "4e", 0.3302, 0.5142, 0.1349], ["O", "4e", 0.4351, 0.6979, 0.4161]], "relaxed_in": "r²SCAN", "starting_structure": "a calculated one from the Materials Project"}, "ground_state": {"method": "r²SCAN", "program": "our DFT code", "energy_above_hull_meV_per_atom": 0, "magnetic_order": "none"}, "notes_on_the_results": {"notes": ["VASP then ran HSE06 on five of the defect's structures and on the perfect cell, with the atoms held. Those are the states that were stable in r²SCAN or might become so, and the hybrid hasn't tested any other charge. The valence-band top is the perfect cell's highest level, moved by r²SCAN's step from its k-point to the true top, and the gap of 5.6 eV is HSE06's by our DFT code.", "As the Fermi level rises through the gap, the defect's charge goes from +2 to 0, then −1, then −2. (+2/0) lies 4.14 eV above the valence-band top and 1.48 eV below the conduction-band bottom. It takes more than one electron at once (negative U), and there the charge +1 lies 0.40 eV higher. (0/−1) lies 4.72 eV above the valence-band top and 0.91 eV below the conduction-band bottom. (−1/−2) lies 4.93 eV above the valence-band top and 0.69 eV below the conduction-band bottom.", "Counting from the valence-band top, the study from r²SCAN's energies, in the same gap, has (+2/0) at 4.04 eV; (0/−1) at 4.67 eV; (−1/−2) at 4.90 eV.", "At a charge of +2, it has 6 O at 2.23 to 2.29 Å and 2 H at 2.60 Å, and 2 H atoms have moved 1.1 to 1.2 Å away from it. At a charge of 0, it has 4 O at 2.41 to 2.87 Å, 2 H at 2.66 to 2.86 Å and 1 Cd at 2.78 Å, and 2 O atoms have moved 1.0 to 1.4 Å away from it. At a charge of −1, with one unpaired electron and 68% of the atoms' spin on three Cd, it has 6 O at 2.59 to 3.09 Å, 2 Cd at 2.71 to 2.84 Å, 2 H at 2.94 to 3.08 Å and 1 S at 3.00 Å, and 3 O atoms have moved 1.7 to 1.9 Å off their sites. At a charge of −2, it has 2 Cd at 2.60 to 2.69 Å, 4 O at 2.64 to 3.00 Å, 1 H at 2.93 Å and 1 S at 3.07 Å, and 3 O atoms have moved 1.7 to 2.0 Å off their sites.", "At a charge of −2 at least one starting structure didn't settle, or rearranged the whole cell, and is left out.", "The charge −1 is stable by only 0.10 eV, which is within this method's error, so it may not be stable at all. HSE06 often makes so wide a gap too narrow, by a few tenths of an eV or, in the widest, by over 2 eV, so levels may lie further from one edge or both than is given, and one just inside the true gap may be missed."], "on_the_method": {"known_error": "This sort of defect wasn't checked systematically, but donors' levels deeper than 0.1 eV were 0.3 eV from measured ones on average, and anion vacancies' 0.5 eV."}}, "run_times": {"this_property": ["Our DFT code, r²SCAN single point (36 atoms, 3×3×3 k-mesh): 8 s on 4 vCPUs (AMD EPYC).", "Our DFT code, HSE06 single point (36 atoms, 20 k-points): 95 s on 16 vCPUs (AMD EPYC).", "Our DFT code, r²SCAN single point with band energies (36 atoms, 48 k-points, bands at 4 k-points): 8 s on 16 vCPUs (AMD EPYC).", "Our DFT code, r²SCAN DFPT Γ-point phonons, permittivity and Born charges with their ground state (36 atoms, 3×3×3 k-mesh, further k-points of its own for the field's response): 82 s on 16 vCPUs (AMD EPYC).", "pydefect, finite-size charge corrections, 18 runs: 2 to 4 s each on 4 vCPUs, summing to 39 s.", "Its runs, timed or not, include those on the perfect crystal, and the semilocal search for the defect's structures."]}}